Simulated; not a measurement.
{"formula": "Zr3N2", "space_group": "R-3c", "property": "Bader charges", "method": {"name": "r²SCAN, with Bader's analysis of the density", "program": "our DFT code", "known_error": "In our tests on over 100 crystals, our DFT code's and VASP's mean charges of an element differed by 0.01 e in the median, and by about 0.3 e at most, in perchlorates, where our DFT code's match a calculation with all the electrons."}, "notes": ["A Bader charge is not an oxidation state: in a salt it's usually smaller, and in an alloy it also counts how the atoms share the space.", "Our own script averages the atoms' charges, and gives any maximum of the density on a bond between two like atoms of a non-metal or metalloid to those atoms.", "Electrons between the atoms, as in an electride, count as an atom's unless the density has a maximum there."], "values": {"mean_charges_e": {"Zr": 1.29, "N": -1.93}, "mean_basin_volumes_Å3": {"Zr": 15.9, "N": 12.3}}, "structure": {"cell": {"a": 5.646, "c": 15.712}, "sites": [["Zr", "18e", 0.3252, 0, 0.25], ["N", "12c", 0, 0, 0.1615]], "relaxed_in": "r²SCAN", "starting_structure": "a calculated one from the Materials Project"}, "ground_state": {"method": "r²SCAN", "program": "our DFT code", "energy_above_hull_meV_per_atom": 31, "magnetic_order": "none"}, "notes_on_the_results": {"notes": ["The remaining notes are on the crystal's structure and ground state.", "Another structure of this formula, one built by analogy with a form of Hf₃N₂, in space group R-3m, lies 16 meV per atom below the crystal."]}, "run_times": {"this_property": ["Our DFT code, r²SCAN single point with Bader charges (10 atoms, 9×9×9 k-mesh): 20 s on 4 vCPUs (AMD EPYC)."]}}